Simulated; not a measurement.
{"formula": "Sr3MgTa2O9", "space_group": "P-3m1", "property": "band gap", "method": {"name": "HSE06, without phonons or spin–orbit coupling, but for the values that name the coupling", "program": "dft", "known_error": "In our tests on 35 oxides of early transition metals to which it gave over 4 eV, HSE06's gap was always wider than the measured one, mostly an edge of absorption, by 1.0 eV on average."}, "notes": ["HSE06's band edges were sought on its k-mesh, at points where the ground state's bands lie at or near their edges, and where its own levels pointed to a narrower gap. So a place that symmetry doesn't fix is usually taken from those bands, and is only rough.", "The change that spin–orbit coupling makes to the gap is from HSE06 made self-consistent with it.", "Coordinates of k are in the reciprocal axes of the conventional cell."], "structure": {"cell": {"a": 5.656, "c": 6.954}, "sites": [["Sr", "1a", 0, 0, 0], ["Sr", "2d", "1/3", "2/3", 0.3373], ["Mg", "1b", 0, 0, 0.5], ["Ta", "2d", "1/3", "2/3", 0.8208], ["O", "3e", 0.5, 0, 0], ["O", "6i", 0.1692, 0.8308, 0.6721]], "relaxed_in": "r²SCAN", "starting_structure": "a calculated one from the Materials Project"}, "values": {"band_gap_eV": 4.87, "gap_type": "indirect", "valence_top_at": "A", "conduction_bottom_at": "Γ", "least_direct_gap_eV": 5.12, "least_direct_gap_at": "near k = (0, 0, 0.19)", "band_gap_with_spin_orbit_eV": 4.8, "least_direct_gap_with_spin_orbit_eV": 5.06}, "ground_state": {"method": "r²SCAN", "program": "dft", "energy_above_hull_meV_per_atom": 0, "band_gap_eV": 3.87, "band_gap_with_spin_orbit_eV": 3.79, "magnetic_order": "none"}, "run_times": {"this_property": ["HSE06 single point with band energies, 2 runs (15 atoms): 16 s (18 k-points, bands at 1 k-point) and 24 s (36 k-points, bands at 2 k-points) on 16 vCPUs (AMD EPYC).", "HSE06+SOC single point with band energies (15 atoms, 18 k-points, bands at 1 k-point): 62 s on 16 vCPUs (AMD EPYC).", "Together these used 27 vCPU-minutes."]}}